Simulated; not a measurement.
{"formula": "Tl2Zn3RuF12", "space_group": "R-3m", "property": "effective masses", "method": {"name": "r²SCAN without spin–orbit coupling or phonons, as the bare bands' conductivity masses, averaged over each edge's carriers at 300 K", "program": "The DFT code and BoltzTraP2 26.3.1"}, "notes": ["A carrier's mass is the harmonic mean over directions.", "The distance to the next band is the least at one k-point, among the states within 0.1 eV of the edge.", "A density-of-states mass is that of one band with both spins which would hold as many carriers.", "Spin–orbit coupling on its heavy atoms can change the masses markedly.", "The moments are held in their order, which a real crystal may have lost at 300 K. Another order, even of nearly the same energy, can halve or double a heavy mass.", "Values are capped at 50 mₑ. A heavier mass is only rough, and the interpolation's noise can make it far too light.", "Coordinates of k are in the reciprocal axes of the conventional cell.", "The remaining notes are on the crystal's structure and ground state.", "The magnetic orders were compared without spin–orbit coupling, which is strong on Ru, and can change which is lowest.", "r²SCAN can choose the wrong magnetic order, or give one to a crystal that really has none."], "caution": "Some of these results are doubtful; see the notes after them.", "structure": {"cell": {"a": 7.241, "c": 18.7}, "sites": [["Tl", "6c", 0, 0, 0.4054], ["Zn", "9d", 0.5, 0, 0.5], ["Ru", "3a", 0, 0, 0], ["F", "18h", 0.1289, 0.8711, 0.9442], ["F", "18h", 0.135, 0.865, 0.1896]], "relaxed_in": "r²SCAN", "starting_structure": "a calculated one from the Alexandria database"}, "values": {"electron_mass_mₑ": 29, "electron_masses_by_direction_mₑ": {"in the ab plane": "over 50", "along c": 15}, "electron_density_of_states_mass_mₑ": 13, "effective_density_of_conduction_states_at_300_K_per_cm3": 1.1e+21, "conduction_bottom_at": "zone-boundary point k = (0, 0, 1.5)", "distance_to_the_next_conduction_band_of_its_spin_eV": 0.0, "distance_to_the_conduction_bottom_of_the_other_spin_eV": 1.82, "hole_mass_mₑ": "over 50", "hole_masses_by_direction_mₑ": {"in the ab plane": "over 50", "along c": "over 50"}, "hole_density_of_states_mass_mₑ": 15, "effective_density_of_valence_states_at_300_K_per_cm3": 1.5e+21, "valence_top_at": "zone-boundary point k = (0.5, 0, 0.5)", "distance_to_the_next_valence_band_of_its_spin_eV": 0.68, "distance_to_the_valence_top_of_the_other_spin_eV": 0.71}, "ground_state": {"method": "r²SCAN", "program": "dft", "energy_above_hull_meV_per_atom": 45, "magnetic_order": "ferromagnetic", "kind_of_order_is_decided_in_this_method": false}, "notes_on_the_results": {"notes": ["Electrons, whose edge lies at the zone-boundary point k = (0, 0, 1.5): 50 mₑ in the ab plane and 15.3 along c, with a harmonic mean of 28.5. Their density-of-states mass, that of one band with both spins which would hold as many carriers as all their valleys do, is 12.8 mₑ. Two bands of one spin meet at the edge, to within 5 meV. The other spin's edge lies about 1.82 eV higher.", "Holes, whose edge lies at the zone-boundary point k = (0.5, 0, 0.5): 63 mₑ in the ab plane and 56 along c, with a harmonic mean of 60. Their density-of-states mass, that of one band with both spins which would hold as many carriers as all their valleys do, is 15.0 mₑ. At the edge's own wavevector, the next band of its spin lies 1.36 eV lower. Among the states within 0.1 eV of the edge, that vertical distance falls to about 0.68 eV. The other spin's edge lies about 0.71 eV lower.", "The gap of these bands, 0.74 eV, is well under HSE06's, 2.56, so their edges may be other states than the real ones, or have other shapes.", "The remaining notes are on the crystal's structure and ground state.", "The magnetic order is undecided, since the lowest states are too close to rank with confidence. The spins lie 7.2 Å or more apart and hardly couple, so they would be paramagnetic at all but the lowest temperatures.", "The gap depends on the order: in r²SCAN and on the same k-points, another state, with opposed spins and no net moment, has a gap that is 0.06 eV wider.", "Without a U, the gap in r²SCAN of a compound with moments on an open d shell can be several times too narrow."], "on_the_method": {"known_error": "We have no test on magnets or on bands as narrow as its electrons' and holes', whose masses depend strongly on the functional, and whose real carriers often hop as small polarons."}}, "run_times": {"this_property": ["r²SCAN single point with band energies, 4 runs (18 atoms, 150 k-points, spin-polarised): from 15 s (bands at 52 k-points) to 53 s (bands at 320 k-points) on 16 vCPUs, summing to 2.2 min.", "BoltzTraP2, band interpolation and Boltzmann transport (18 atoms, 3 bands, 44 irreducible k-points): 3 s on 4 vCPUs (Intel Xeon).", "Together these used 35 vCPU-minutes."]}}